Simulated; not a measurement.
{"formula": "MgGa2TeSe3", "space_group": "P1", "property": "surface energy and band edges", "of": {"face": "(0 1 0)", "terminations": ["Mg, with Te at 0.74 Å beneath it as cut", "Se, with Ga at 0.69 Å, Se at 1.41 Å and Ga at 1.89 Å beneath it as cut"]}, "method": {"name": "r²SCAN+rVV10 on a slab", "program": "dft"}, "notes": ["The cut breaks 5.6 Mg–Se (2.58 Å) and 2.8 Ga–Te (2.60 Å) bonds per nm², for the two new faces together.", "The slab's two sides differ, so its energy and stress are their means, and any pair of numbers is in the order of the terminations.", "The slab is bare and stoichiometric. A learned potential (PET-OMat) chose its cut.", "The values leave out spin–orbit coupling.", "The remaining notes are on the crystal's structure and ground state.", "The gap in r²SCAN+rVV10 is typically 20 to 30% too narrow, by our tests.", "With spin–orbit coupling a gap in r²SCAN+rVV10 is usually too narrow, so it needn't be nearer the real one than the gap without."], "caution": "Some of these results are doubtful; see the notes after them.", "structure": {"cell": {"a": 5.793, "b": 5.902, "c": 6.788, "alpha": 114.2, "beta": 114.46, "gamma": 91.08}, "sites": [["Mg", "1a", 0, 0, 0], ["Ga", "1a", 0.2162, 0.741, 0.4792], ["Ga", "1a", 0.4719, 0.5121, 0.9875], ["Te", "1a", 0.5948, 0.1405, 0.7038], ["Se", "1a", 0.0963, 0.6036, 0.7213], ["Se", "1a", 0.3761, 0.402, 0.2564], ["Se", "1a", 0.8447, 0.8723, 0.2533]], "relaxed_in": "r²SCAN+rVV10", "starting_structure": "a calculated one from the Open Quantum Materials Database", "slab": {"atoms": 28, "thickness_A": 21.0, "surface_cell": {"a": 5.79, "b": 6.79, "gamma": 65.5}}}, "values": {"mean_surface_energy_J_per_m2": null, "ionisation_energy_eV": null, "electron_affinity_eV": null}, "ground_state": {"method": "r²SCAN+rVV10", "program": "dft", "energy_above_hull_meV_per_atom": 23, "magnetic_order": "none"}, "notes_on_the_results": {"notes": ["As cut, the slab has an electric field inside, from a polar cut or from charge that passes between its sides, and it wasn't relaxed. Another termination of this face needn't have one. Such a field tilts a slab's levels, and makes its energy depend on its thickness. So its figures are unreliable, and none is given as a value."], "on_the_method": {"known_error": "None applies, since it gives no value."}}, "run_times": {"this_property": ["The learned potential PET-OMat, first guess at the structure, which DFT may not use (7 atoms): 9 s on 4 vCPUs (AMD EPYC).", "The learned potential PET-OMat, screening and relaxations of candidate slabs, 6 runs (at most 128 atoms): from 42 s (1 face) to 2.6 min (12 faces) on 16 vCPUs, summing to 8.6 min.", "r²SCAN+rVV10 single point, 40 runs: from 8 s (14 atoms, 40 k-points) to 6.3 min (56 atoms, 50 k-points, cell with vacuum) on 16 vCPUs, summing to 63 min.", "r²SCAN+rVV10 single point, 5 runs (7 atoms): from 15 s to 16 s (both of those: 60 k-points) on 4 vCPUs (Intel Xeon), summing to 76 s.", "r²SCAN+rVV10 relaxation in a fixed cell, 5 runs (cell with vacuum): from 37 s (42 atoms, 6 k-points, 8 steps) to 17 min (56 atoms, 28 k-points, 20 steps) on 16 vCPUs, summing to 28 min.", "r²SCAN+rVV10 single point with band energies (56 atoms, 15 k-points, bands at 22 k-points, cell with vacuum): 3.1 min on 16 vCPUs (Intel Xeon).", "r²SCAN+rVV10 single point with band energies, 2 runs (7 atoms, bands at 1 k-point): 11 s (45 k-points) and 18 s (4×4×4 k-mesh) on 4 vCPUs (Intel Xeon).", "HSE06 single point with band energies (7 atoms, 4×4×4 k-mesh, bands at 1 k-point): 34 s on 16 vCPUs (AMD EPYC).", "HSE06 single point, 2 runs (42 atoms, cell with vacuum): 93 s (6 k-points) and 12 min (8 k-points) on 16 vCPUs.", "Together these used 31 vCPU-hours.", "These runs were for 12 cuts of its faces together."]}}